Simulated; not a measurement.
{"formula": "K2SnAsH", "space_group": "P2_1/m", "property": "refractive index and optical absorption", "method": {"name": "r²SCAN+rVV10 by independent particles, moved to HSE06's gap, without excitons, local fields, phonons or spin–orbit coupling", "program": "dft", "known_error": "In our tests on 54 crystals with direct gaps over 1.2 eV, it missed the refractive index measured below the gap by 3% on average, while Abbe numbers were about a quarter too high, and absorption near the edge was often only half the measured."}, "notes": ["The onsets share the error of HSE06's gap. In our tests on 150 semiconductors to which it gave 1 to 4 eV, HSE06 missed the measured gap by 0.3 eV on average, and was up to about 1 eV too narrow in ionic ones.", "Coordinates of k are in the reciprocal axes of the conventional cell."], "caution": "Some of these results are doubtful; see the notes after them.", "values": {"refractive_index_at_long_wavelengths": 2.51, "electronic_permittivity": 6.31, "refractive_index_at_589_nm": 2.91, "refractive_index_at_589_nm_by_polarisation": {"at 46° from c": 2.36, "at 33° from a": 2.8, "along b": 3.48}, "birefringence_at_long_wavelengths": 0.581, "birefringence_at_589_nm": 1.113, "abbe_number": null, "onset_of_direct_absorption_at_1_per_μm_eV": 1.28, "onset_above_band_gap_eV": 0.1, "onset_of_direct_absorption_at_10_per_μm_eV": 2.45, "direct_absorption_at_589_nm_per_μm": 4.0, "efficiency_of_an_ideal_solar_cell_0.5_μm_thick_by_direct_absorption_percent": 27.7}, "structure": {"cell": {"a": 6.665, "b": 4.111, "c": 10.526, "beta": 102.64}, "sites": [["K", "2e", 0.202, 0.25, 0.3999], ["K", "2e", 0.7175, 0.25, 0.9407], ["Sn", "2e", 0.681, 0.25, 0.3088], ["As", "2e", 0.1602, 0.25, 0.8022], ["H", "2e", 0.4174, 0.25, 0.2066]], "relaxed_in": "r²SCAN+rVV10", "starting_structure": "a calculated one from the Alexandria database"}, "ground_state": {"method": "r²SCAN+rVV10", "program": "dft", "energy_above_hull_meV_per_atom": 0, "magnetic_order": "none"}, "notes_on_the_results": {"notes": ["Every transition is moved up by 0.29 eV, which makes the least direct gap 1.18 eV, as in HSE06. That is also its band gap, to within 0.02 eV.", "The transition across r²SCAN+rVV10's least direct gap, at the zone-boundary point k = (0.5, 0, −0.5), is weak: its Kane energy 2|p|²/m is 0.88 eV, as a mean over polarisations. The first transition at that point whose mean Kane energy is 1 eV or more lies 1.28 eV higher.", "Some polarisation reaches 1 per μm at 1.18 eV, and at 2.25 eV all of them do, a spread of 1.07 eV. The first polarisation lies at 11° from c and the last at 41° from a, 72° apart.", "Up to 8 eV, the mean ε₂, smoothed by 0.1 eV, has peaks of 8.1 at 3.3 eV, 7.7 at 4.6 eV and 7.3 at 5.3 eV.", "Light of 589 nm lies above the direct gap, so the index there is the real part of a complex one, which we haven't tested and which can change fast with the wavelength. The mean index rises by 0.4210 from 656 to 486 nm, for an Abbe number of 4.5, which doesn't count, since the crystal absorbs at or near those wavelengths.", "Sunlight (AM1.5G) offers 41.3 mA/cm² above the band gap of 1.17 eV, of which a film 500 nm thick on a mirror, with no reflection at its front, absorbs 34.5. With only the radiative loss of a perfect absorber with that gap, a film's efficiency would be 27.7%.", "The remaining notes are on the crystal's structure and ground state.", "At its size, the gap in r²SCAN+rVV10 is typically 20 to 40% too narrow, by our tests, and can be under half the real one."]}, "run_times": {"this_property": ["HSE06 single point with band energies (10 atoms, 70 k-points, bands at 4 k-points): 19 s on 16 vCPUs (AMD EPYC).", "r²SCAN+rVV10 single point with independent-particle optics (10 atoms, 60 k-points, 99 bands, k·p interpolation between the k-points): 40 s on 4 vCPUs (AMD EPYC).", "r²SCAN+rVV10 single point with independent-particle optics (10 atoms, 60 k-points, 1 k-point for the optics, 16 empty bands): 23 s on 4 vCPUs (AMD EPYC).", "Together these used 9.3 vCPU-minutes."]}}